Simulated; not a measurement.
{"formula": "CsRbSeO3", "space_group": "P-3m1", "property": "Bader charges", "method": {"name": "r²SCAN, with Bader's analysis of the density", "program": "our DFT code", "known_error": "In our tests on over 100 crystals, our DFT code's and VASP's mean charges of an element differed by 0.01 e in the median, and by about 0.3 e at most, in perchlorates, where our DFT code's match a calculation with all the electrons."}, "notes": ["A Bader charge is not an oxidation state: in a salt it's usually smaller, and in an alloy it also counts how the atoms share the space.", "Our own script averages the atoms' charges, and gives any maximum of the density on a bond between two like atoms of a non-metal or metalloid to those atoms.", "The remaining notes are on the crystal's structure and ground state.", "The gap in r²SCAN is typically 20 to 30% too narrow, by our tests."], "values": {"mean_charges_e": {"Cs": 0.86, "Rb": 0.88, "Se": 1.92, "O": -1.22}, "mean_basin_volumes_Å3": {"Cs": 35.9, "Rb": 25.8, "Se": 20.5, "O": 18.1}}, "structure": {"cell": {"a": 6.433, "c": 7.61}, "sites": [["Cs", "2d", "1/3", "2/3", 0.156], ["Rb", "1a", 0, 0, 0], ["Rb", "1b", 0, 0, 0.5], ["Se", "2d", "1/3", "2/3", 0.6721], ["O", "6i", 0.1952, 0.8048, 0.7662]], "relaxed_in": "r²SCAN", "starting_structure": "a calculated one from the Open Quantum Materials Database"}, "ground_state": {"method": "r²SCAN", "program": "our DFT code", "energy_above_hull_meV_per_atom": 0, "magnetic_order": "none"}, "notes_on_the_results": {"notes": ["The remaining notes are on the crystal's structure and ground state.", "The crystal's relaxation began in space group P321 with 12 atoms in the primitive cell, and ended within 0.03 Å of the higher symmetry of space group P-3m1."]}, "run_times": {"this_property": ["Our DFT code, r²SCAN single point with Bader charges (12 atoms, 144 k-points): 23 s on 4 vCPUs (Intel Xeon)."]}}